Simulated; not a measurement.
{"formula": "Ca2(Se2O5)(SeO3)", "space_group": "P-1", "property": "dielectric response", "method": {"name": "r²SCAN perturbation theory, at 0 K", "program": "dft", "known_error": "In our tests against measurements, in r²SCAN, electronic permittivities of main-group and closed-shell compounds were typically 4% too high (65 crystals), and static ones under 20 were 4% off (85, mostly measured at room temperature)."}, "notes": ["The indices and the reflectance, at normal incidence, hold well below the gap and above the vibrations, and the polarisability is by Clausius and Mossotti's relation. A single permittivity is a mean over directions, and the single index and the reflectance follow from the mean electronic permittivity. The principal indices are listed lowest first, and the birefringence is their spread.", "Tensors have x along a and y in the plane of a and b, and a Born tensor is that of the atom at its site's listed position, with a row for each direction of the field. An element's sites are numbered in the structure's order.", "The listed frequencies are harmonic, at Γ and transverse, with each degenerate set given once. Stability away from Γ wasn't calculated.", "The remaining notes are on the crystal's structure and ground state.", "The gap in r²SCAN is typically 20 to 30% too narrow, by our tests."], "values": {"static_permittivity": 8.34, "electronic_permittivity": 3.2, "ionic_permittivity": 5.14, "refractive_index": 1.79, "principal_refractive_indices": [1.714, 1.745, 1.902], "birefringence": 0.188, "reflectance_below_the_gap": 0.08, "electronic_polarisability_Å3_per_formula_unit": 19.8, "static_permittivity_tensor": [[8.97, 1.54, 1.58], [1.54, 7.25, 1.78], [1.58, 1.78, 8.8]], "electronic_permittivity_tensor": [[3.22, 0.16, 0.21], [0.16, 3.08, 0.22], [0.21, 0.22, 3.3]], "born_charges_e": [{"site": "Ca1", "mean": 2.63, "tensor": [[2.25, 0.1, -0.04], [0.06, 2.73, 0], [-0.16, 0.24, 2.91]]}, {"site": "Ca2", "mean": 2.53, "tensor": [[2.79, -0.03, -0.06], [-0.05, 2.62, 0.04], [-0.11, 0.14, 2.2]]}, {"site": "Se1", "mean": 2.88, "tensor": [[3.02, 1.31, -0.23], [0.59, 2.78, 0.6], [0.04, 1.18, 2.83]]}, {"site": "Se2", "mean": 2.69, "tensor": [[2.5, -0.33, 1.03], [0.25, 2.64, 0.76], [0.76, 0.07, 2.94]]}, {"site": "Se3", "mean": 2.54, "tensor": [[2.82, 0.01, 0.38], [-0.04, 1.64, 0.16], [0.22, -0.05, 3.16]]}, {"site": "O1", "mean": -1.87, "tensor": [[-2.27, -0.49, -1.21], [-0.84, -1.31, -0.63], [-1.59, -0.3, -2.02]]}, {"site": "O2", "mean": -1.53, "tensor": [[-1.64, 0.53, 0.04], [0.62, -1.74, -0.27], [0.49, -0.81, -1.2]]}, {"site": "O3", "mean": -1.77, "tensor": [[-2.28, -0.87, -0.51], [-0.29, -1.5, -0.09], [-0.43, -0.31, -1.52]]}, {"site": "O4", "mean": -1.5, "tensor": [[-1.17, 0.13, 0.03], [-0.51, -2.1, 0.33], [0.26, 0.28, -1.24]]}, {"site": "O5", "mean": -1.56, "tensor": [[-0.94, -0.09, -0.28], [0.38, -1.85, -1.11], [0.33, -0.87, -1.87]]}, {"site": "O6", "mean": -1.63, "tensor": [[-1.75, -0.68, 0.85], [-0.22, -1.32, 0.32], [0.15, 0.34, -1.81]]}, {"site": "O7", "mean": -1.73, "tensor": [[-1.4, -0.03, -0.47], [-0.05, -1.13, -0.11], [-0.56, 0.49, -2.67]]}, {"site": "O8", "mean": -1.7, "tensor": [[-1.94, 0.45, 0.47], [0.11, -1.46, -0.01], [0.59, -0.41, -1.7]]}], "infrared_active_frequencies_cm-1": [56, 70, 94, 116, 128, 150, 156, 170, 176, 188, 196, 209, 212, 220, 232, 237, 246, 266, 280, 316, 337, 362, 390, 404, 414, 427, 471, 480, 542, 685, 737, 775, 807, 822, 838, 905], "permittivity_that_each_adds": [0.39, 0.33, 0.09, 0.11, 0.05, 0.12, 0.06, 0.03, 0.05, 0.41, 0.08, 0.08, 0.57, 0.19, 0.15, 0.24, 0.27, 0.23, 0.11, 0.28, 0.01, 0.1, 0.05, 0.05, 0.07, 0.09, 0.12, 0.14, 0.21, 0.13, 0.1, 0.1, 0.05, 0.02, 0.03, 0.03], "other_optical_frequencies_cm-1": [60, 80, 102, 108, 121, 127, 140, 143, 153, 163, 176, 177, 190, 202, 208, 217, 219, 231, 242, 254, 258, 279, 322, 342, 369, 391, 403, 421, 425, 469, 490, 549, 710, 758, 796, 805, 832, 850, 895], "highest_polar_longitudinal_frequency_cm-1": 928}, "structure": {"cell": {"a": 5.521, "b": 8.255, "c": 8.725, "alpha": 92.8, "beta": 95.91, "gamma": 97.33}, "sites": [["Ca", "2i", 0.2079, 0.3392, 0.0381], ["Ca", "2i", 0.258, 0.5442, 0.6525], ["Se", "2i", 0.225, 0.1774, 0.4207], ["Se", "2i", 0.2734, 0.9435, 0.8177], ["Se", "2i", 0.3242, 0.6899, 0.2396], ["O", "2i", 0.0054, 0.0222, 0.3112], ["O", "2i", 0.0484, 0.3147, 0.4782], ["O", "2i", 0.0484, 0.5733, 0.1788], ["O", "2i", 0.1819, 0.7547, 0.8702], ["O", "2i", 0.2486, 0.0731, 0.9628], ["O", "2i", 0.3674, 0.2668, 0.2798], ["O", "2i", 0.4114, 0.6267, 0.4159], ["O", "2i", 0.4903, 0.4178, 0.86]], "relaxed_in": "r²SCAN", "starting_structure": "a calculated one from the Materials Project"}, "ground_state": {"method": "r²SCAN", "program": "dft", "energy_above_hull_meV_per_atom": 0, "magnetic_order": "none"}, "notes_on_the_results": {"notes": ["Of the 5.14 that the ions add to the mean permittivity, 0.57 comes from the vibration at 212 cm⁻¹ (kinetic energy 47% O and 45% Ca) and 0.41 from that at 188 cm⁻¹ (45% O, 43% Ca and 12% Se). The lowest vibration that adds 0.1 or more is at 56 cm⁻¹ (60% Se and 33% O), and adds 0.39. The polar vibrations' mean frequency, weighted by what each adds and taken over inverse squares, is 136 cm⁻¹.", "The lowest optical vibration's kinetic energy is 60% Se and 33% O, and the highest one's 86% O and 14% Se.", "The structure's symmetry forbids piezoelectricity."]}, "run_times": {"this_property": ["r²SCAN DFPT Γ-point phonons, permittivity and Born charges with their ground state (26 atoms, 24 k-points, further k-points of its own for the field's response): 90 s on 16 vCPUs (AMD EPYC)."]}}